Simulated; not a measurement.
{"material": "amorphous B₀.₉Al₀.₁O₁.₅ on 4H-SiC", "family": "amorphous insulators on GaN and silicon carbide", "design": {"channel": "4H-SiC", "host": "B", "guest": "Al", "share": 0.1, "nitrogen": 0}, "what": "one periodic stack of amorphous B₀.₉Al₀.₁O₁.₅ and 4H-SiC(0001), with two interfaces", "formula": "Al5B45C120H24O87Si120", "method": "Quenched from the melt with the learned potential PET-MAD, and partly relaxed in r²SCAN with the channel's inner planes held. The barriers use this stack's line-up, HSE06 edges for the channel, and dielectric-dependent PBE0 edges for the vibrating glass. The channel is two mirrored halves, whose backs are capped with hydrogen and face each other across a gap.", "check_against_measurements": {"summary": "Barriers for holes were compared with 18 photoemission values from three groups, mostly of simple oxides on GaN. A change of insulator within one group's values was 0.63 eV off, against 1.03 eV for predicting no change, but among the metal oxides alone it was hardly better than predicting no change. Barriers for electrons failed the same check (1.6 eV off, no better than no change), and oxynitrides, the interface's own dipole and the other properties are unchecked.", "properties": {"barrier for holes": {"bar": "missed, with an error in a change of 0.63 eV, where 0.5 was allowed and predicting no change gives 1.03", "least_change_taken_as_resolved": "0.65 eV"}}, "failed": {"barrier for electrons": "an error in a change of 1.63 eV, against a bar of 0.50 and 1.60 for predicting no change"}}, "known_limit": "Against 12 measured cases on GaN and SiC, ten of this method's conduction edges were within about 0.8 eV, as often high as low. MgO's was about 3 eV too low, and that of an oxide of Al and Ti 1.5 eV too high. So a change in the barrier for electrons between insulators was no better than predicting none.", "caveats": ["By our own rule, a cell is partly crystallised if its cations' strongest Bragg peak is over half a perfect crystal's. Glassy ones have 0.15 to 0.4 of it, and some lie between.", "The hybrid's gaps of these glasses can miss those of real films by about 2 eV either way. Silica's is 9.9 eV against a measured 8.9 (Afanas'ev and Stesmans, 2000), and MgO's barriers on GaN are 2.3 eV for holes and 0.1 for electrons, against a measured 1.2 and 2.8 (Supardan and colleagues, 2019)."], "quench_ps": 13.8, "partly_crystallised": false, "strongest_bragg_peak_of_the_cations": 0.197, "barriers_ev": {"electrons": 3.905, "holes": 2.989}, "r2scan_gap_at_one_k_point_ev": 1.955, "largest_force_left_ev_angstrom": 0.169, "structure_from_learned_potential": {"lattice_angstrom": [[9.228, 5.328, 0.0], [-9.228, 5.328, 0.0], [0.0, 0.0, 47.283]], "sites_fractional": [["Si", 0.9971, 0.5048, 0.5806], ["Si", 0.1667, 0.8428, 0.5822], ["Si", 0.9924, 0.9999, 0.5794], ["Si", 0.1676, 0.3394, 0.5791], ["Si", 0.3297, 0.6625, 0.581], ["Si", 0.3374, 0.1729, 0.5795], ["Si", 0.5007, 0.5006, 0.5784], ["Si", 0.6706, 0.8379, 0.5795], ["Si", 0.499, 0.0035, 0.5818], ["Si", 0.6663, 0.3345, 0.5712], ["Si", 0.8357, 0.6703, 0.5786], ["Si", 0.8303, 0.1692, 0.5815], ["C", 0.166, 0.6718, 0.5683], ["C", 0.3338, 0.004, 0.5674], ["C", 0.1655, 0.1684, 0.5678], ["C", 0.335, 0.5021, 0.5654], ["C", 0.498, 0.8335, 0.5686], ["C", 0.5006, 0.336, 0.5643], ["C", 0.6673, 0.6684, 0.5665], ["C", 0.8315, 0.0056, 0.5654], ["C", 0.6651, 0.1669, 0.5659], ["C", 0.833, 0.5023, 0.565], ["C", 0.0005, 0.837, 0.5662], ["C", 0.9981, 0.3371, 0.5676], ["Si", 0.1669, 0.6679, 0.5273], ["Si", 0.3329, 0.9999, 0.527], ["Si", 0.1659, 0.1665, 0.5269], ["Si", 0.3336, 0.5009, 0.5261], ["Si", 0.4991, 0.833, 0.5274], ["Si", 0.4995, 0.3335, 0.5248], ["Si", 0.6668, 0.6675, 0.5264], ["Si", 0.8331, 0.0013, 0.5262], ["Si", 0.6664, 0.1656, 0.5257], ["Si", 0.834, 0.5008, 0.5251], ["Si", 0.0006, 0.8343, 0.5265], ["Si", 0.9996, 0.3339, 0.527], ["C", 0.1667, 0.5, 0.5131], ["C", 0.3333, 0.8333, 0.5131], ["C", 0.1667, 1.0, 0.5131], ["C", 0.3333, 0.3333, 0.5131], ["C", 0.5, 0.6667, 0.5131], ["C", 0.5, 0.1667, 0.5131], ["C", 0.6667, 0.5, 0.5131], ["C", 0.8333, 0.8333, 0.5131], ["C", 0.6667, 1.0, 0.5131], ["C", 0.8333, 0.3333, 0.5131], ["C", 0.0, 0.6667, 0.5131], ["C", 0.0, 0.1667, 0.5131], ["Si", 0.1667, 0.5, 0.4731], ["Si", 0.3333, 0.8333, 0.4731], ["Si", 0.1667, 1.0, 0.4731], ["Si", 0.3333, 0.3333, 0.4731], ["Si", 0.5, 0.6667, 0.4731], ["Si", 0.5, 0.1667, 0.4731], ["Si", 0.6667, 0.5, 0.4731], ["Si", 0.8333, 0.8333, 0.4731], ["Si", 0.6667, 1.0, 0.4731], ["Si", 0.8333, 0.3333, 0.4731], ["Si", 0.0, 0.6667, 0.4731], ["Si", 0.0, 0.1667, 0.4731], ["C", 0.1667, 0.6667, 0.4597], ["C", 0.3333, 0.0, 0.4597], ["C", 0.1667, 0.1667, 0.4597], ["C", 0.3333, 0.5, 0.4597], ["C", 0.5, 0.8333, 0.4597], ["C", 0.5, 0.3333, 0.4597], ["C", 0.6667, 0.6667, 0.4597], ["C", 0.8333, 0.0, 0.4597], ["C", 0.6667, 0.1667, 0.4597], ["C", 0.8333, 0.5, 0.4597], ["C", 0.0, 0.8333, 0.4597], ["C", 0.0, 0.3333, 0.4597], ["Si", 0.1667, 0.6667, 0.4198], ["Si", 0.3333, 0.0, 0.4198], ["Si", 0.1667, 0.1667, 0.4198], ["Si", 0.3333, 0.5, 0.4198], ["Si", 0.5, 0.8333, 0.4198], ["Si", 0.5, 0.3333, 0.4198], ["Si", 0.6667, 0.6667, 0.4198], ["Si", 0.8333, 0.0, 0.4198], ["Si", 0.6667, 0.1667, 0.4198], ["Si", 0.8333, 0.5, 0.4198], ["Si", 0.0, 0.8333, 0.4198], ["Si", 0.0, 0.3333, 0.4198], ["C", 1.0, 0.5, 0.4066], ["C", 0.1667, 0.8333, 0.4066], ["C", 0.0, 0.0, 0.4066], ["C", 0.1667, 0.3333, 0.4066], ["C", 0.3333, 0.6667, 0.4066], ["C", 0.3333, 0.1667, 0.4066], ["C", 0.5, 0.5, 0.4066], ["C", 0.6667, 0.8333, 0.4066], ["C", 0.5, 1.0, 0.4066], ["C", 0.6667, 0.3333, 0.4066], ["C", 0.8333, 0.6667, 0.4066], ["C", 0.8333, 0.1667, 0.4066], ["Si", 1.0, 0.5, 0.3666], ["Si", 0.1667, 0.8333, 0.3666], ["Si", 0.0, 0.0, 0.3666], ["Si", 0.1667, 0.3333, 0.3666], ["Si", 0.3333, 0.6667, 0.3666], ["Si", 0.3333, 0.1667, 0.3666], ["Si", 0.5, 0.5, 0.3666], ["Si", 0.6667, 0.8333, 0.3666], ["Si", 0.5, 1.0, 0.3666], ["Si", 0.6667, 0.3333, 0.3666], ["Si", 0.8333, 0.6667, 0.3666], ["Si", 0.8333, 0.1667, 0.3666], ["C", 0.1667, 0.6667, 0.3532], ["C", 0.3333, 0.0, 0.3532], ["C", 0.1667, 0.1667, 0.3532], ["C", 0.3333, 0.5, 0.3532], ["C", 0.5, 0.8333, 0.3532], ["C", 0.5, 0.3333, 0.3532], ["C", 0.6667, 0.6667, 0.3532], ["C", 0.8333, 0.0, 0.3532], ["C", 0.6667, 0.1667, 0.3532], ["C", 0.8333, 0.5, 0.3532], ["C", 0.0, 0.8333, 0.3532], ["C", 0.0, 0.3333, 0.3532], ["H", 0.1667, 0.6667, 0.3306], ["H", 0.3333, 0.0, 0.3306], ["H", 0.1667, 0.1667, 0.3306], ["H", 0.3333, 0.5, 0.3306], ["H", 0.5, 0.8333, 0.3306], ["H", 0.5, 0.3333, 0.3306], ["H", 0.6667, 0.6667, 0.3306], ["H", 0.8333, 0.0, 0.3306], ["H", 0.6667, 0.1667, 0.3306], ["H", 0.8333, 0.5, 0.3306], ["H", 0.0, 0.8333, 0.3306], ["H", 0.0, 0.3333, 0.3306], ["Si", 0.0089, 0.5075, 0.9998], ["Si", 0.1721, 0.8401, 0.9996], ["Si", 0.9979, 0.9995, 0.9979], ["Si", 0.1695, 0.3347, 0.0022], ["Si", 0.3281, 0.6658, 0.0003], ["Si", 0.3269, 0.1723, 0.9987], ["Si", 0.5018, 0.5074, 0.9997], ["Si", 0.6643, 0.8339, 0.9996], ["Si", 0.4923, 0.9993, 1.0], ["Si", 0.6659, 0.3354, 0.0063], ["Si", 0.8298, 0.6691, 0.9983], ["Si", 0.8366, 0.175, 0.9991], ["C", 0.1675, 0.673, 0.0145], ["C", 0.3328, 0.0085, 0.0135], ["C", 0.1622, 0.1642, 0.014], ["C", 0.3348, 0.5029, 0.0141], ["C", 0.4969, 0.8349, 0.0127], ["C", 0.4984, 0.3358, 0.0124], ["C", 0.6675, 0.6694, 0.0144], ["C", 0.8334, 0.0047, 0.0117], ["C", 0.6649, 0.1665, 0.0124], ["C", 0.8356, 0.5021, 0.0118], ["C", 0.0, 0.834, 0.0116], ["C", 0.0023, 0.338, 0.0135], ["Si", 0.1671, 0.668, 0.0536], ["Si", 0.3326, 0.0014, 0.0532], ["Si", 0.1652, 0.1649, 0.0534], ["Si", 0.3341, 0.5013, 0.0535], ["Si", 0.499, 0.8329, 0.0529], ["Si", 0.4991, 0.3335, 0.0536], ["Si", 0.6668, 0.6676, 0.0533], ["Si", 0.8341, 0.001, 0.0524], ["Si", 0.6662, 0.1657, 0.0536], ["Si", 0.8344, 0.5013, 0.0534], ["Si", 0.9999, 0.8337, 0.0524], ["Si", 0.0008, 0.3341, 0.0533], ["C", 0.1667, 0.5, 0.0664], ["C", 0.3333, 0.8333, 0.0664], ["C", 0.1667, 1.0, 0.0664], ["C", 0.3333, 0.3333, 0.0664], ["C", 0.5, 0.6667, 0.0664], ["C", 0.5, 0.1667, 0.0664], ["C", 0.6667, 0.5, 0.0664], ["C", 0.8333, 0.8333, 0.0664], ["C", 0.6667, 1.0, 0.0664], ["C", 0.8333, 0.3333, 0.0664], ["C", 0.0, 0.6667, 0.0664], ["C", 0.0, 0.1667, 0.0664], ["Si", 0.1667, 0.5, 0.1065], ["Si", 0.3333, 0.8333, 0.1065], ["Si", 0.1667, 1.0, 0.1065], ["Si", 0.3333, 0.3333, 0.1065], ["Si", 0.5, 0.6667, 0.1065], ["Si", 0.5, 0.1667, 0.1065], ["Si", 0.6667, 0.5, 0.1065], ["Si", 0.8333, 0.8333, 0.1065], ["Si", 0.6667, 1.0, 0.1065], ["Si", 0.8333, 0.3333, 0.1065], ["Si", 0.0, 0.6667, 0.1065], ["Si", 0.0, 0.1667, 0.1065], ["C", 0.1667, 0.6667, 0.1198], ["C", 0.3333, 0.0, 0.1198], ["C", 0.1667, 0.1667, 0.1198], ["C", 0.3333, 0.5, 0.1198], ["C", 0.5, 0.8333, 0.1198], ["C", 0.5, 0.3333, 0.1198], ["C", 0.6667, 0.6667, 0.1198], ["C", 0.8333, 0.0, 0.1198], ["C", 0.6667, 0.1667, 0.1198], ["C", 0.8333, 0.5, 0.1198], ["C", 0.0, 0.8333, 0.1198], ["C", 0.0, 0.3333, 0.1198], ["Si", 0.1667, 0.6667, 0.1598], ["Si", 0.3333, 0.0, 0.1598], ["Si", 0.1667, 0.1667, 0.1598], ["Si", 0.3333, 0.5, 0.1598], ["Si", 0.5, 0.8333, 0.1598], ["Si", 0.5, 0.3333, 0.1598], ["Si", 0.6667, 0.6667, 0.1598], ["Si", 0.8333, 0.0, 0.1598], ["Si", 0.6667, 0.1667, 0.1598], ["Si", 0.8333, 0.5, 0.1598], ["Si", 0.0, 0.8333, 0.1598], ["Si", 0.0, 0.3333, 0.1598], ["C", 1.0, 0.5, 0.173], ["C", 0.1667, 0.8333, 0.173], ["C", 0.0, 0.0, 0.173], ["C", 0.1667, 0.3333, 0.173], ["C", 0.3333, 0.6667, 0.173], ["C", 0.3333, 0.1667, 0.173], ["C", 0.5, 0.5, 0.173], ["C", 0.6667, 0.8333, 0.173], ["C", 0.5, 1.0, 0.173], ["C", 0.6667, 0.3333, 0.173], ["C", 0.8333, 0.6667, 0.173], ["C", 0.8333, 0.1667, 0.173], ["Si", 1.0, 0.5, 0.213], ["Si", 0.1667, 0.8333, 0.213], ["Si", 0.0, 0.0, 0.213], ["Si", 0.1667, 0.3333, 0.213], ["Si", 0.3333, 0.6667, 0.213], ["Si", 0.3333, 0.1667, 0.213], ["Si", 0.5, 0.5, 0.213], ["Si", 0.6667, 0.8333, 0.213], ["Si", 0.5, 1.0, 0.213], ["Si", 0.6667, 0.3333, 0.213], ["Si", 0.8333, 0.6667, 0.213], ["Si", 0.8333, 0.1667, 0.213], ["C", 0.1667, 0.6667, 0.2263], ["C", 0.3333, 0.0, 0.2263], ["C", 0.1667, 0.1667, 0.2263], ["C", 0.3333, 0.5, 0.2263], ["C", 0.5, 0.8333, 0.2263], ["C", 0.5, 0.3333, 0.2263], ["C", 0.6667, 0.6667, 0.2263], ["C", 0.8333, 0.0, 0.2263], ["C", 0.6667, 0.1667, 0.2263], ["C", 0.8333, 0.5, 0.2263], ["C", 0.0, 0.8333, 0.2263], ["C", 0.0, 0.3333, 0.2263], ["H", 0.1667, 0.6667, 0.249], ["H", 0.3333, 0.0, 0.249], ["H", 0.1667, 0.1667, 0.249], ["H", 0.3333, 0.5, 0.249], ["H", 0.5, 0.8333, 0.249], ["H", 0.5, 0.3333, 0.249], ["H", 0.6667, 0.6667, 0.249], ["H", 0.8333, 0.0, 0.249], ["H", 0.6667, 0.1667, 0.249], ["H", 0.8333, 0.5, 0.249], ["H", 0.0, 0.8333, 0.249], ["H", 0.0, 0.3333, 0.249], ["B", 0.2419, 0.2627, 0.9516], ["B", 0.2543, 0.4939, 0.6286], ["O", 0.6806, 0.8946, 0.7487], ["B", 0.8304, 0.9103, 0.6276], ["O", 0.1254, 0.7259, 0.7123], ["O", 0.5112, 0.023, 0.6152], ["Al", 0.6569, 0.0969, 0.6397], ["B", 0.5819, 0.7549, 0.7554], ["O", 0.4701, 0.417, 0.7698], ["O", 0.4948, 0.9114, 0.8904], ["O", 0.0073, 0.3055, 0.7722], ["O", 0.6492, 0.9669, 0.6619], ["O", 0.1631, 0.025, 0.6516], ["B", 0.4669, 0.4939, 0.7478], ["B", 0.6611, 0.765, 0.8929], ["O", 0.036, 0.5271, 0.966], ["B", 0.4219, 0.342, 0.6269], ["B", 0.168, 0.5955, 0.9512], ["O", 0.774, 0.8778, 0.8804], ["O", 0.2055, 0.8594, 0.9654], ["O", 0.8627, 0.0545, 0.9336], ["B", 0.4648, 0.0014, 0.9065], ["B", 0.2146, 0.3441, 0.7297], ["O", 0.4862, 0.7275, 0.7776], ["O", 0.0053, 0.9939, 0.9631], ["O", 0.2704, 0.4745, 0.6564], ["O", 0.1906, 0.7412, 0.76], ["O", 0.5562, 0.1454, 0.9071], ["O", 0.8388, 0.2085, 0.9655], ["O", 0.0087, 0.3053, 0.9273], ["O", 0.0628, 0.8137, 0.7905], ["O", 0.7904, 0.3511, 0.9013], ["O", 0.4928, 0.4734, 0.6126], ["O", 0.9266, 0.8403, 0.7535], ["B", 0.6431, 0.284, 0.898], ["O", 0.4482, 0.0581, 0.827], ["B", 0.8609, 0.5428, 0.6242], ["O", 0.8325, 0.9048, 0.656], ["O", 0.1228, 0.3979, 0.7281], ["O", 0.1847, 0.5035, 0.8166], ["B", 0.4337, 0.0342, 0.7994], ["O", 0.575, 0.638, 0.743], ["B", 0.0934, 0.7392, 0.6849], ["O", 0.9683, 0.514, 0.6145], ["B", 0.8467, 0.6967, 0.7448], ["O", 0.395, 0.3413, 0.6549], ["O", 0.1903, 0.8268, 0.6651], ["B", 0.8828, 0.4804, 0.8871], ["B", 0.2268, 0.7974, 0.7326], ["O", 0.2993, 0.6504, 0.9663], ["O", 0.1701, 0.8678, 0.6162], ["O", 0.0553, 0.0104, 0.6975], ["O", 0.9605, 0.9809, 0.6132], ["O", 0.2791, 0.6814, 0.8783], ["B", 0.7565, 0.2852, 0.7483], ["O", 0.0217, 0.1865, 0.8236], ["O", 0.9059, 0.0632, 0.7283], ["B", 0.9967, 0.8848, 0.7793], ["B", 0.4169, 0.7698, 0.8826], ["B", 0.1599, 0.5618, 0.8954], ["O", 0.37, 0.2116, 0.6131], ["O", 0.7898, 0.5946, 0.7658], ["B", 0.7933, 0.2396, 0.8432], ["O", 0.184, 0.3282, 0.9683], ["O", 0.2144, 0.2652, 0.9236], ["B", 0.0042, 0.3489, 0.7455], ["B", 0.668, 0.4919, 0.875], ["O", 0.5213, 0.7147, 0.877], ["B", 0.2714, 0.3464, 0.6618], ["B", 0.8354, 0.5021, 0.7741], ["B", 0.0772, 0.7049, 0.7777], ["O", 0.5094, 0.5122, 0.9657], ["O", 0.3593, 0.4398, 0.7279], ["Al", 0.4142, 0.2796, 0.7936], ["O", 0.9781, 0.5604, 0.7827], ["B", 0.7692, 0.944, 0.725], ["O", 0.7304, 0.4442, 0.6891], ["B", 0.093, 0.1263, 0.8061], ["B", 0.3154, 0.5959, 0.8255], ["B", 0.5482, 0.2063, 0.8338], ["B", 0.1724, 0.9059, 0.6444], ["B", 0.9491, 0.9944, 0.9367], ["O", 0.9992, 0.9979, 0.7934], ["O", 0.886, 0.3489, 0.734], ["O", 0.7188, 0.8754, 0.7003], ["O", 0.6544, 0.6896, 0.9152], ["B", 0.9172, 0.9621, 0.8876], ["O", 0.418, 0.1172, 0.7786], ["O", 0.9756, 0.9423, 0.9123], ["O", 0.6596, 0.2258, 0.6628], ["O", 0.7428, 0.3564, 0.7716], ["B", 0.9512, 0.1341, 0.8501], ["O", 0.9526, 0.6489, 0.6763], ["Al", 0.4785, 0.0363, 0.7508], ["O", 0.5799, 0.3622, 0.8882], ["O", 0.8729, 0.3352, 0.8236], ["B", 0.0377, 0.0891, 0.7191], ["O", 0.1935, 0.4414, 0.8951], ["O", 0.6074, 0.5647, 0.8617], ["O", 0.4694, 0.9954, 0.9658], ["O", 0.8507, 0.657, 0.6126], ["O", 0.3129, 0.1956, 0.9643], ["O", 0.4022, 0.5491, 0.8383], ["O", 0.0002, 0.0663, 0.8679], ["O", 0.6987, 0.8422, 0.6134], ["B", 0.1259, 0.0833, 0.6735], ["O", 0.4638, 0.9356, 0.7852], ["B", 0.7131, 0.3668, 0.6644], ["B", 0.9055, 0.1929, 0.9418], ["O", 0.1547, 0.2265, 0.672], ["B", 0.8367, 0.5822, 0.6948], ["O", 0.6599, 0.8174, 0.9661], ["O", 0.8332, 0.661, 0.7172], ["O", 0.6457, 0.1582, 0.7397], ["O", 0.0229, 0.5288, 0.883], ["O", 0.2337, 0.2051, 0.8028], ["O", 0.8081, 0.1641, 0.6151], ["B", 0.4434, 0.7995, 0.7945], ["Al", 0.6581, 0.6662, 0.9507], ["Al", 0.0254, 0.3556, 0.8069], ["O", 0.6589, 0.219, 0.8506], ["O", 0.841, 0.1559, 0.8574], ["O", 0.1633, 0.1975, 0.731], ["O", 0.3556, 0.9156, 0.7277], ["O", 0.3099, 0.6266, 0.6153], ["O", 0.378, 0.7455, 0.8193], ["O", 0.1744, 0.6168, 0.9238], ["O", 0.3417, 0.9394, 0.9229], ["B", 0.1385, 0.3367, 0.9146], ["O", 0.81, 0.6611, 0.9646], ["O", 0.5298, 0.3103, 0.8226], ["B", 0.5026, 0.5981, 0.8584], ["B", 0.7308, 0.9173, 0.6725], ["B", 0.3373, 0.9314, 0.9513], ["O", 0.8149, 0.5512, 0.8746], ["O", 0.7468, 0.4468, 0.6392], ["O", 0.1813, 0.3644, 0.6133]]}, "structure_after_r2scan": {"lattice_angstrom": [[9.228, 5.328, 0.0], [-9.228, 5.328, 0.0], [0.0, 0.0, 47.283]], "sites_fractional": [["Si", 0.9981, 0.5019, 0.5803], ["Si", 0.1678, 0.8375, 0.5809], ["Si", 0.994, 0.9974, 0.5792], ["Si", 0.167, 0.3348, 0.579], ["Si", 0.3289, 0.6574, 0.5817], ["Si", 0.3383, 0.1702, 0.579], ["Si", 0.5009, 0.4981, 0.5782], ["Si", 0.6716, 0.8351, 0.5797], ["Si", 0.4984, 0.9991, 0.5816], ["Si", 0.6662, 0.3322, 0.5719], ["Si", 0.8357, 0.6676, 0.5788], ["Si", 0.8296, 0.1655, 0.5815], ["C", 0.1671, 0.668, 0.5679], ["C", 0.3343, 0.0013, 0.567], ["C", 0.166, 0.1656, 0.5675], ["C", 0.3346, 0.4987, 0.5655], ["C", 0.498, 0.8294, 0.5689], ["C", 0.5014, 0.3342, 0.564], ["C", 0.6675, 0.6661, 0.5666], ["C", 0.8323, 0.0029, 0.5654], ["C", 0.6648, 0.1646, 0.5661], ["C", 0.8331, 0.4999, 0.565], ["C", 0.0009, 0.8341, 0.5662], ["C", 0.998, 0.3339, 0.5677], ["Si", 0.1673, 0.6669, 0.5273], ["Si", 0.3332, 0.9997, 0.5269], ["Si", 0.166, 0.1658, 0.5269], ["Si", 0.3337, 0.5005, 0.5262], ["Si", 0.4989, 0.8319, 0.5276], ["Si", 0.4999, 0.3334, 0.5248], ["Si", 0.6668, 0.667, 0.5265], ["Si", 0.8333, 0.0009, 0.5264], ["Si", 0.6662, 0.1655, 0.5258], ["Si", 0.8337, 0.5003, 0.5252], ["Si", 0.0003, 0.8337, 0.5265], ["Si", 0.9994, 0.3332, 0.5271], ["C", 0.1667, 0.5, 0.5131], ["C", 0.3333, 0.8333, 0.5131], ["C", 0.1667, 1.0, 0.5131], ["C", 0.3333, 0.3333, 0.5131], ["C", 0.5, 0.6667, 0.5131], ["C", 0.5, 0.1667, 0.5131], ["C", 0.6667, 0.5, 0.5131], ["C", 0.8333, 0.8333, 0.5131], ["C", 0.6667, 1.0, 0.5131], ["C", 0.8333, 0.3333, 0.5131], ["C", 0.0, 0.6667, 0.5131], ["C", 0.0, 0.1667, 0.5131], ["Si", 0.1667, 0.5, 0.4731], ["Si", 0.3333, 0.8333, 0.4731], ["Si", 0.1667, 1.0, 0.4731], ["Si", 0.3333, 0.3333, 0.4731], ["Si", 0.5, 0.6667, 0.4731], ["Si", 0.5, 0.1667, 0.4731], ["Si", 0.6667, 0.5, 0.4731], ["Si", 0.8333, 0.8333, 0.4731], ["Si", 0.6667, 1.0, 0.4731], ["Si", 0.8333, 0.3333, 0.4731], ["Si", 0.0, 0.6667, 0.4731], ["Si", 0.0, 0.1667, 0.4731], ["C", 0.1667, 0.6667, 0.4597], ["C", 0.3333, 0.0, 0.4597], ["C", 0.1667, 0.1667, 0.4597], ["C", 0.3333, 0.5, 0.4597], ["C", 0.5, 0.8333, 0.4597], ["C", 0.5, 0.3333, 0.4597], ["C", 0.6667, 0.6667, 0.4597], ["C", 0.8333, 0.0, 0.4597], ["C", 0.6667, 0.1667, 0.4597], ["C", 0.8333, 0.5, 0.4597], ["C", 0.0, 0.8333, 0.4597], ["C", 0.0, 0.3333, 0.4597], ["Si", 0.1667, 0.6667, 0.4198], ["Si", 0.3333, 0.0, 0.4198], ["Si", 0.1667, 0.1667, 0.4198], ["Si", 0.3333, 0.5, 0.4198], ["Si", 0.5, 0.8333, 0.4198], ["Si", 0.5, 0.3333, 0.4198], ["Si", 0.6667, 0.6667, 0.4198], ["Si", 0.8333, 0.0, 0.4198], ["Si", 0.6667, 0.1667, 0.4198], ["Si", 0.8333, 0.5, 0.4198], ["Si", 0.0, 0.8333, 0.4198], ["Si", 0.0, 0.3333, 0.4198], ["C", 1.0, 0.5, 0.4066], ["C", 0.1667, 0.8333, 0.4066], ["C", 0.0, 0.0, 0.4066], ["C", 0.1667, 0.3333, 0.4066], ["C", 0.3333, 0.6667, 0.4066], ["C", 0.3333, 0.1667, 0.4066], ["C", 0.5, 0.5, 0.4066], ["C", 0.6667, 0.8333, 0.4066], ["C", 0.5, 1.0, 0.4066], ["C", 0.6667, 0.3333, 0.4066], ["C", 0.8333, 0.6667, 0.4066], ["C", 0.8333, 0.1667, 0.4066], ["Si", 1.0, 0.5, 0.3666], ["Si", 0.1667, 0.8333, 0.3666], ["Si", 0.0, 0.0, 0.3666], ["Si", 0.1667, 0.3333, 0.3666], ["Si", 0.3333, 0.6667, 0.3666], ["Si", 0.3333, 0.1667, 0.3666], ["Si", 0.5, 0.5, 0.3666], ["Si", 0.6667, 0.8333, 0.3666], ["Si", 0.5, 1.0, 0.3666], ["Si", 0.6667, 0.3333, 0.3666], ["Si", 0.8333, 0.6667, 0.3666], ["Si", 0.8333, 0.1667, 0.3666], ["C", 0.1667, 0.6667, 0.3532], ["C", 0.3333, 0.0, 0.3532], ["C", 0.1667, 0.1667, 0.3532], ["C", 0.3333, 0.5, 0.3532], ["C", 0.5, 0.8333, 0.3532], ["C", 0.5, 0.3333, 0.3532], ["C", 0.6667, 0.6667, 0.3532], ["C", 0.8333, 0.0, 0.3532], ["C", 0.6667, 0.1667, 0.3532], ["C", 0.8333, 0.5, 0.3532], ["C", 0.0, 0.8333, 0.3532], ["C", 0.0, 0.3333, 0.3532], ["H", 0.1667, 0.6667, 0.3306], ["H", 0.3333, 0.0, 0.3306], ["H", 0.1667, 0.1667, 0.3306], ["H", 0.3333, 0.5, 0.3306], ["H", 0.5, 0.8333, 0.3306], ["H", 0.5, 0.3333, 0.3306], ["H", 0.6667, 0.6667, 0.3306], ["H", 0.8333, 0.0, 0.3306], ["H", 0.6667, 0.1667, 0.3306], ["H", 0.8333, 0.5, 0.3306], ["H", 0.0, 0.8333, 0.3306], ["H", 0.0, 0.3333, 0.3306], ["Si", 0.0091, 0.5039, 0.9993], ["Si", 0.172, 0.8366, 0.9996], ["Si", 0.9975, 0.9966, 0.9987], ["Si", 0.1711, 0.3318, 0.0018], ["Si", 0.3283, 0.6628, 0.0002], ["Si", 0.3279, 0.1675, 0.9996], ["Si", 0.501, 0.5034, 0.0003], ["Si", 0.6643, 0.8308, 0.9995], ["Si", 0.493, 0.9966, 0.0001], ["Si", 0.6663, 0.3334, 0.0061], ["Si", 0.8301, 0.6665, 0.9987], ["Si", 0.8365, 0.1693, 0.9989], ["C", 0.1671, 0.6697, 0.0143], ["C", 0.3329, 0.0046, 0.0138], ["C", 0.1624, 0.1617, 0.0142], ["C", 0.3343, 0.5006, 0.0142], ["C", 0.4975, 0.8322, 0.0127], ["C", 0.4985, 0.3327, 0.013], ["C", 0.6673, 0.667, 0.0146], ["C", 0.8326, 0.0007, 0.0121], ["C", 0.6657, 0.1646, 0.0121], ["C", 0.8364, 0.5, 0.0118], ["C", 0.0006, 0.8316, 0.0118], ["C", 0.0024, 0.3342, 0.0128], ["Si", 0.1669, 0.6673, 0.0533], ["Si", 0.3324, 0.0005, 0.0532], ["Si", 0.1651, 0.1645, 0.0534], ["Si", 0.3339, 0.501, 0.0534], ["Si", 0.4989, 0.8323, 0.0527], ["Si", 0.4991, 0.333, 0.0537], ["Si", 0.6668, 0.6673, 0.0533], ["Si", 0.8338, 0.0002, 0.0525], ["Si", 0.6663, 0.1655, 0.0535], ["Si", 0.8345, 0.5008, 0.0533], ["Si", 0.0001, 0.8332, 0.0523], ["Si", 0.001, 0.3335, 0.0529], ["C", 0.1667, 0.5, 0.0664], ["C", 0.3333, 0.8333, 0.0664], ["C", 0.1667, 1.0, 0.0664], ["C", 0.3333, 0.3333, 0.0664], ["C", 0.5, 0.6667, 0.0664], ["C", 0.5, 0.1667, 0.0664], ["C", 0.6667, 0.5, 0.0664], ["C", 0.8333, 0.8333, 0.0664], ["C", 0.6667, 1.0, 0.0664], ["C", 0.8333, 0.3333, 0.0664], ["C", 0.0, 0.6667, 0.0664], ["C", 0.0, 0.1667, 0.0664], ["Si", 0.1667, 0.5, 0.1065], ["Si", 0.3333, 0.8333, 0.1065], ["Si", 0.1667, 1.0, 0.1065], ["Si", 0.3333, 0.3333, 0.1065], ["Si", 0.5, 0.6667, 0.1065], ["Si", 0.5, 0.1667, 0.1065], ["Si", 0.6667, 0.5, 0.1065], ["Si", 0.8333, 0.8333, 0.1065], ["Si", 0.6667, 1.0, 0.1065], ["Si", 0.8333, 0.3333, 0.1065], ["Si", 0.0, 0.6667, 0.1065], ["Si", 0.0, 0.1667, 0.1065], ["C", 0.1667, 0.6667, 0.1198], ["C", 0.3333, 0.0, 0.1198], ["C", 0.1667, 0.1667, 0.1198], ["C", 0.3333, 0.5, 0.1198], ["C", 0.5, 0.8333, 0.1198], ["C", 0.5, 0.3333, 0.1198], ["C", 0.6667, 0.6667, 0.1198], ["C", 0.8333, 0.0, 0.1198], ["C", 0.6667, 0.1667, 0.1198], ["C", 0.8333, 0.5, 0.1198], ["C", 0.0, 0.8333, 0.1198], ["C", 0.0, 0.3333, 0.1198], ["Si", 0.1667, 0.6667, 0.1598], ["Si", 0.3333, 0.0, 0.1598], ["Si", 0.1667, 0.1667, 0.1598], ["Si", 0.3333, 0.5, 0.1598], ["Si", 0.5, 0.8333, 0.1598], ["Si", 0.5, 0.3333, 0.1598], ["Si", 0.6667, 0.6667, 0.1598], ["Si", 0.8333, 0.0, 0.1598], ["Si", 0.6667, 0.1667, 0.1598], ["Si", 0.8333, 0.5, 0.1598], ["Si", 0.0, 0.8333, 0.1598], ["Si", 0.0, 0.3333, 0.1598], ["C", 1.0, 0.5, 0.173], ["C", 0.1667, 0.8333, 0.173], ["C", 0.0, 0.0, 0.173], ["C", 0.1667, 0.3333, 0.173], ["C", 0.3333, 0.6667, 0.173], ["C", 0.3333, 0.1667, 0.173], ["C", 0.5, 0.5, 0.173], ["C", 0.6667, 0.8333, 0.173], ["C", 0.5, 1.0, 0.173], ["C", 0.6667, 0.3333, 0.173], ["C", 0.8333, 0.6667, 0.173], ["C", 0.8333, 0.1667, 0.173], ["Si", 1.0, 0.5, 0.213], ["Si", 0.1667, 0.8333, 0.213], ["Si", 0.0, 0.0, 0.213], ["Si", 0.1667, 0.3333, 0.213], ["Si", 0.3333, 0.6667, 0.213], ["Si", 0.3333, 0.1667, 0.213], ["Si", 0.5, 0.5, 0.213], ["Si", 0.6667, 0.8333, 0.213], ["Si", 0.5, 1.0, 0.213], ["Si", 0.6667, 0.3333, 0.213], ["Si", 0.8333, 0.6667, 0.213], ["Si", 0.8333, 0.1667, 0.213], ["C", 0.1667, 0.6667, 0.2263], ["C", 0.3333, 0.0, 0.2263], ["C", 0.1667, 0.1667, 0.2263], ["C", 0.3333, 0.5, 0.2263], ["C", 0.5, 0.8333, 0.2263], ["C", 0.5, 0.3333, 0.2263], ["C", 0.6667, 0.6667, 0.2263], ["C", 0.8333, 0.0, 0.2263], ["C", 0.6667, 0.1667, 0.2263], ["C", 0.8333, 0.5, 0.2263], ["C", 0.0, 0.8333, 0.2263], ["C", 0.0, 0.3333, 0.2263], ["H", 0.1667, 0.6667, 0.249], ["H", 0.3333, 0.0, 0.249], ["H", 0.1667, 0.1667, 0.249], ["H", 0.3333, 0.5, 0.249], ["H", 0.5, 0.8333, 0.249], ["H", 0.5, 0.3333, 0.249], ["H", 0.6667, 0.6667, 0.249], ["H", 0.8333, 0.0, 0.249], ["H", 0.6667, 0.1667, 0.249], ["H", 0.8333, 0.5, 0.249], ["H", 0.0, 0.8333, 0.249], ["H", 0.0, 0.3333, 0.249], ["B", 0.2436, 0.2491, 0.9522], ["B", 0.2537, 0.4804, 0.629], ["O", 0.6853, 0.8085, 0.7476], ["B", 0.8354, 0.9108, 0.6276], ["O", 0.1183, 0.668, 0.7059], ["O", 0.5073, 0.0115, 0.6151], ["Al", 0.6529, 0.0849, 0.6393], ["B", 0.5872, 0.6697, 0.7539], ["O", 0.4868, 0.3422, 0.7733], ["O", 0.4974, 0.8649, 0.8917], ["O", 0.0064, 0.2119, 0.7713], ["O", 0.6478, 0.9592, 0.6626], ["O", 0.185, 0.018, 0.6489], ["B", 0.4835, 0.4119, 0.7501], ["B", 0.6529, 0.7202, 0.8917], ["O", 0.0375, 0.5202, 0.9653], ["B", 0.4294, 0.339, 0.6264], ["B", 0.1697, 0.583, 0.9504], ["O", 0.7759, 0.8188, 0.8789], ["O", 0.2063, 0.8531, 0.9653], ["O", 0.865, 0.0396, 0.9304], ["B", 0.4721, 0.9584, 0.9079], ["B", 0.2298, 0.2628, 0.7318], ["O", 0.4754, 0.638, 0.7727], ["O", 0.0026, 0.9924, 0.9641], ["O", 0.2696, 0.4554, 0.6566], ["O", 0.1777, 0.6514, 0.7528], ["O", 0.5743, 0.0993, 0.9093], ["O", 0.8344, 0.1845, 0.9648], ["O", 0.0143, 0.2898, 0.9288], ["O", 0.0832, 0.7342, 0.7891], ["O", 0.7977, 0.3144, 0.9024], ["O", 0.4941, 0.4709, 0.6124], ["O", 0.9108, 0.7481, 0.7596], ["B", 0.6501, 0.2366, 0.8991], ["O", 0.5033, 0.9861, 0.8234], ["B", 0.8606, 0.5369, 0.6236], ["O", 0.8386, 0.9088, 0.656], ["O", 0.14, 0.3188, 0.7297], ["O", 0.1766, 0.4217, 0.8144], ["B", 0.4631, 0.9629, 0.7966], ["O", 0.5942, 0.5542, 0.7443], ["B", 0.0942, 0.7102, 0.6801], ["O", 0.9713, 0.5129, 0.6143], ["B", 0.8536, 0.6315, 0.7415], ["O", 0.4062, 0.3356, 0.6546], ["O", 0.1979, 0.811, 0.6634], ["B", 0.8816, 0.4405, 0.8868], ["B", 0.2157, 0.7291, 0.7275], ["O", 0.3002, 0.6464, 0.9662], ["O", 0.1734, 0.8498, 0.6149], ["O", 0.0698, 0.9716, 0.6934], ["O", 0.9654, 0.9795, 0.6132], ["O", 0.2785, 0.6468, 0.8763], ["B", 0.7618, 0.1918, 0.7446], ["O", 0.0291, 0.1078, 0.8244], ["O", 0.9158, 0.9747, 0.73], ["B", 0.0002, 0.7952, 0.7828], ["B", 0.4164, 0.7283, 0.8815], ["B", 0.1596, 0.5319, 0.8943], ["O", 0.3763, 0.2094, 0.6123], ["O", 0.8108, 0.4948, 0.7503], ["B", 0.8068, 0.1717, 0.8445], ["O", 0.1941, 0.3243, 0.9682], ["O", 0.212, 0.2411, 0.9242], ["B", 0.0116, 0.2577, 0.7446], ["B", 0.6581, 0.4342, 0.8751], ["O", 0.5181, 0.6717, 0.8743], ["B", 0.2796, 0.332, 0.6624], ["B", 0.8492, 0.4155, 0.7668], ["B", 0.0819, 0.6221, 0.7742], ["O", 0.5084, 0.5054, 0.9666], ["O", 0.3755, 0.3548, 0.7305], ["Al", 0.4192, 0.1968, 0.7954], ["O", 0.9808, 0.4795, 0.7803], ["B", 0.7725, 0.8765, 0.7245], ["O", 0.7294, 0.4372, 0.6857], ["B", 0.0979, 0.0397, 0.8083], ["B", 0.3056, 0.5212, 0.8228], ["B", 0.5692, 0.1305, 0.8342], ["B", 0.1843, 0.893, 0.6426], ["B", 0.9412, 0.9726, 0.9374], ["O", 0.004, 0.9035, 0.799], ["O", 0.8926, 0.2452, 0.7308], ["O", 0.7086, 0.8496, 0.6991], ["O", 0.6327, 0.6563, 0.916], ["B", 0.914, 0.9027, 0.8893], ["O", 0.4349, 0.0468, 0.7782], ["O", 0.9555, 0.8924, 0.9164], ["O", 0.6484, 0.2127, 0.6615], ["O", 0.7544, 0.2694, 0.7673], ["B", 0.9677, 0.0705, 0.8518], ["O", 0.9522, 0.6353, 0.6705], ["Al", 0.4739, 0.9634, 0.7474], ["O", 0.577, 0.3028, 0.8881], ["O", 0.8674, 0.2434, 0.8209], ["B", 0.0485, 0.0189, 0.719], ["O", 0.1912, 0.4109, 0.8942], ["O", 0.5919, 0.5057, 0.8641], ["O", 0.4697, 0.9909, 0.966], ["O", 0.8498, 0.6523, 0.6128], ["O", 0.3149, 0.1842, 0.965], ["O", 0.3914, 0.4857, 0.8388], ["O", 0.0105, 0.9991, 0.8698], ["O", 0.7034, 0.8404, 0.6135], ["B", 0.1449, 0.0653, 0.6721], ["O", 0.4676, 0.855, 0.78], ["B", 0.7057, 0.3541, 0.6615], ["B", 0.9038, 0.1741, 0.941], ["O", 0.1716, 0.2074, 0.6738], ["B", 0.8405, 0.5731, 0.6903], ["O", 0.6607, 0.8125, 0.966], ["O", 0.8516, 0.6568, 0.7133], ["O", 0.6449, 0.0688, 0.736], ["O", 0.0229, 0.5, 0.8823], ["O", 0.2375, 0.1188, 0.8033], ["O", 0.805, 0.1556, 0.6151], ["B", 0.4361, 0.7152, 0.7891], ["Al", 0.6553, 0.6579, 0.9515], ["Al", 0.0231, 0.2664, 0.8054], ["O", 0.6764, 0.157, 0.8534], ["O", 0.8696, 0.1078, 0.8605], ["O", 0.173, 0.1153, 0.7333], ["O", 0.3389, 0.856, 0.7251], ["O", 0.3064, 0.6142, 0.6159], ["O", 0.3651, 0.6658, 0.8134], ["O", 0.179, 0.5895, 0.9228], ["O", 0.3459, 0.9044, 0.9233], ["B", 0.1382, 0.3131, 0.9149], ["O", 0.8096, 0.6579, 0.9651], ["O", 0.5263, 0.2207, 0.8252], ["B", 0.4928, 0.544, 0.8586], ["B", 0.7293, 0.9079, 0.6724], ["B", 0.3389, 0.917, 0.9515], ["O", 0.8052, 0.5004, 0.8736], ["O", 0.7397, 0.4273, 0.6354], ["O", 0.1796, 0.3532, 0.6133]]}, "definitions": "The barrier for holes is the channel's valence edge less the insulator's, and that for electrons is the insulator's conduction edge less the channel's. By our own rule, the glass's valence edge passes over one filled level for every 20 anions, which in oxides usually puts it 0.2 to 0.7 eV under the highest, and with nitrogen can put it further. Its conduction edge passes over up to as many empty levels that are spread over fewer than ten atoms.", "run_times": ["r²SCAN and HSE06 on the channel's crystal (8 atoms): 8 s on 16 vCPUs (Intel Xeon).", "melt, quench and vibrations of the glass with PET-MAD, 6 runs (130 atoms): 1,109 to 1,446 s each on 4 vCPUs (Intel Xeon).", "r²SCAN relaxation of the glass in the DFT code, 6 runs (130 atoms): 233 to 2,054 s each on 16 vCPUs (AMD EPYC, Intel Xeon).", "levels of the glass in the DFT code, once with HSE06 and twice with dielectric-dependent PBE0, 6 runs (130 atoms): 219 to 491 s each on 16 vCPUs (AMD EPYC, Intel Xeon).", "melt and quench of the insulator on the channel with PET-MAD, 10 runs (305 atoms): 777 to 4,238 s each on 16 vCPUs (AMD EPYC, Intel Xeon).", "r²SCAN relaxation of the stack in the DFT code, 10 runs (401 atoms): 244 to 392 s each on 16 vCPUs (AMD EPYC, Intel Xeon)."]}